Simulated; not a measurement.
{"formula": "C4H6AuClN2", "space_group": "P-1", "property": "electric field gradients and quadrupole couplings", "method": {"name": "r²SCAN+rVV10", "program": "dft", "known_error": "These runs use's own PAW data, which differ from the ground state's."}, "notes": ["The gradients are for atoms at rest. Vzz is the tensor's principal value of largest size. A coupling is the size of eQVzz/h, for the isotope's tabulated quadrupole moment Q (Stone, IAEA, INDC(NDS)-0833, 2021). A site's number counts its element's sites in the structure's order.", "Spin–orbit coupling is left out, which can move the gradients at and beside Au. In our tests it moved some heavy elements' by next to nothing, and Bi's in Bi₂Se₃ by over half.", "Our tests had no ²H, and no ¹⁴N in a molecule. Where water or a CH₃, NH₃ or NH₄ group turns, a measured coupling is an average, and can be far smaller.", "The remaining notes are on the crystal's structure and ground state.", "In a crystal of molecules, the gap in r²SCAN+rVV10 was typically 35 to 45% narrower than by G₀W₀ in our tests.", "With spin–orbit coupling a gap in r²SCAN+rVV10 is usually too narrow, so it needn't be nearer the real one than the gap without."], "structure": {"cell": {"a": 8.996, "b": 8.742, "c": 9.932, "alpha": 66.74, "beta": 81.02, "gamma": 61.16}, "sites": [["Au", "1a", 0, 0, 0], ["Au", "1f", 0.5, 0, 0.5], ["Au", "2i", 0.1949, 0.9709, 0.6809], ["C", "2i", 0.069, 0.2333, 0.1132], ["C", "2i", 0.1701, 0.4189, 0.1759], ["C", "2i", 0.2701, 0.1207, 0.9733], ["C", "2i", 0.3075, 0.2293, 0.016], ["C", "2i", 0.3308, 0.6327, 0.2654], ["C", "2i", 0.3435, 0.328, 0.6019], ["C", "2i", 0.3797, 0.8207, 0.3708], ["C", "2i", 0.3905, 0.4187, 0.6579], ["N", "2i", 0.1209, 0.1246, 0.0347], ["N", "2i", 0.1793, 0.2992, 0.1034], ["N", "2i", 0.4356, 0.6774, 0.3251], ["N", "2i", 0.4883, 0.1789, 0.5847], ["H", "2i", 0.0439, 0.7358, 0.824], ["H", "2i", 0.0389, 0.4966, 0.2009], ["H", "2i", 0.2172, 0.5154, 0.1023], ["H", "2i", 0.2034, 0.6893, 0.3058], ["H", "2i", 0.2191, 0.3585, 0.5722], ["H", "2i", 0.2475, 0.3323, 0.2779], ["H", "2i", 0.2474, 0.9152, 0.3753], ["H", "2i", 0.3357, 0.044, 0.902], ["H", "2i", 0.3184, 0.5418, 0.6857], ["H", "2i", 0.327, 0.6921, 0.1457], ["H", "2i", 0.3872, 0.4808, 0.3014], ["H", "2i", 0.4106, 0.2643, -0.0065], ["Cl", "2i", 0.016, 0.2257, 0.494], ["Cl", "2i", 0.3665, 0.7058, 0.8671]], "relaxed_in": "r²SCAN+rVV10", "starting_structure": "a measured one from the Crystallography Open Database"}, "values": {"sites": {"Au1": {"Vzz_1e21_V_per_m2": -57.8, "asymmetry": 0.09, "Vzz_axis": "towards a neighbouring N", "isotope": "197Au", "quadrupole_coupling_size_MHz": 765, "highest_NQR_line_MHz": 383}, "Au2": {"Vzz_1e21_V_per_m2": -58.3, "asymmetry": 0.39, "Vzz_axis": "towards a neighbouring N", "isotope": "197Au", "quadrupole_coupling_size_MHz": 771, "highest_NQR_line_MHz": 395}, "Au3": {"Vzz_1e21_V_per_m2": -39.0, "asymmetry": 0.26, "Vzz_axis": "towards a neighbouring Cl", "isotope": "197Au", "quadrupole_coupling_size_MHz": 515, "highest_NQR_line_MHz": 261}, "C1": {"Vzz_1e21_V_per_m2": -1.94, "asymmetry": 0.12}, "C2": {"Vzz_1e21_V_per_m2": 3.92, "asymmetry": 0.08}, "C3": {"Vzz_1e21_V_per_m2": -2.42, "asymmetry": 0.0}, "C4": {"Vzz_1e21_V_per_m2": -2.62, "asymmetry": 0.32}, "C5": {"Vzz_1e21_V_per_m2": 3.98, "asymmetry": 0.09}, "C6": {"Vzz_1e21_V_per_m2": -2.45, "asymmetry": 0.06}, "C7": {"Vzz_1e21_V_per_m2": -1.89, "asymmetry": 0.07}, "C8": {"Vzz_1e21_V_per_m2": -2.55, "asymmetry": 0.37}, "N1": {"Vzz_1e21_V_per_m2": 2.78, "asymmetry": 0.79, "isotope": "14N", "quadrupole_coupling_size_MHz": 1.37, "highest_NQR_line_MHz": 1.3}, "N2": {"Vzz_1e21_V_per_m2": -4.06, "asymmetry": 0.1, "isotope": "14N", "quadrupole_coupling_size_MHz": 2.0, "highest_NQR_line_MHz": 1.55}, "N3": {"Vzz_1e21_V_per_m2": -4.01, "asymmetry": 0.06, "isotope": "14N", "quadrupole_coupling_size_MHz": 1.98, "highest_NQR_line_MHz": 1.52}, "N4": {"Vzz_1e21_V_per_m2": 2.75, "asymmetry": 0.7, "isotope": "14N", "quadrupole_coupling_size_MHz": 1.36, "highest_NQR_line_MHz": 1.26}, "H1": {"Vzz_1e21_V_per_m2": 2.73, "asymmetry": 0.12, "isotope": "2H", "quadrupole_coupling_size_MHz": 0.189, "highest_NQR_line_MHz": 0.147}, "H2": {"Vzz_1e21_V_per_m2": 2.66, "asymmetry": 0.09, "isotope": "2H", "quadrupole_coupling_size_MHz": 0.184, "highest_NQR_line_MHz": 0.142}, "H3": {"Vzz_1e21_V_per_m2": 2.57, "asymmetry": 0.1, "isotope": "2H", "quadrupole_coupling_size_MHz": 0.178, "highest_NQR_line_MHz": 0.137}, "H4": {"Vzz_1e21_V_per_m2": 2.55, "asymmetry": 0.1, "isotope": "2H", "quadrupole_coupling_size_MHz": 0.176, "highest_NQR_line_MHz": 0.136}, "H5": {"Vzz_1e21_V_per_m2": 2.77, "asymmetry": 0.09, "isotope": "2H", "quadrupole_coupling_size_MHz": 0.191, "highest_NQR_line_MHz": 0.148}, "H6": {"Vzz_1e21_V_per_m2": 2.59, "asymmetry": 0.1, "isotope": "2H", "quadrupole_coupling_size_MHz": 0.179, "highest_NQR_line_MHz": 0.138}, "H7": {"Vzz_1e21_V_per_m2": 2.7, "asymmetry": 0.11, "isotope": "2H", "quadrupole_coupling_size_MHz": 0.187, "highest_NQR_line_MHz": 0.145}, "H8": {"Vzz_1e21_V_per_m2": 2.79, "asymmetry": 0.09, "isotope": "2H", "quadrupole_coupling_size_MHz": 0.193, "highest_NQR_line_MHz": 0.149}, "H9": {"Vzz_1e21_V_per_m2": 2.8, "asymmetry": 0.1, "isotope": "2H", "quadrupole_coupling_size_MHz": 0.193, "highest_NQR_line_MHz": 0.15}, "H10": {"Vzz_1e21_V_per_m2": 2.54, "asymmetry": 0.1, "isotope": "2H", "quadrupole_coupling_size_MHz": 0.175, "highest_NQR_line_MHz": 0.136}, "H11": {"Vzz_1e21_V_per_m2": 2.65, "asymmetry": 0.11, "isotope": "2H", "quadrupole_coupling_size_MHz": 0.183, "highest_NQR_line_MHz": 0.142}, "H12": {"Vzz_1e21_V_per_m2": 2.78, "asymmetry": 0.1, "isotope": "2H", "quadrupole_coupling_size_MHz": 0.192, "highest_NQR_line_MHz": 0.149}, "Cl1": {"Vzz_1e21_V_per_m2": 18.4, "asymmetry": 0.04, "isotope": "35Cl", "quadrupole_coupling_size_MHz": 36.4, "highest_NQR_line_MHz": 18.2}, "Cl2": {"Vzz_1e21_V_per_m2": 17.8, "asymmetry": 0.08, "isotope": "35Cl", "quadrupole_coupling_size_MHz": 35.1, "highest_NQR_line_MHz": 17.6}}}, "ground_state": {"method": "r²SCAN+rVV10", "program": "dft", "energy_above_hull_meV_per_atom": 242, "magnetic_order": "none"}, "notes_on_the_results": {"notes": ["By Löwdin's projections in the DFT code, Au1's d orbitals hold 9.56 electrons, and dxy + dx²−y² − (dxz + dyz)/2 − dz² is +0.38, with z along the axis of Vzz; Au2's d orbitals hold 9.55 electrons, and dxy + dx²−y² − (dxz + dyz)/2 − dz² is +0.39, with z along the axis of Vzz; Au3's d orbitals hold 9.69 electrons, and dxy + dx²−y² − (dxz + dyz)/2 − dz² is +0.27, with z along the axis of Vzz. These counts move charge from anions to cations, so they compare only between sites with like neighbours, and to about 0.03 electron. A positive imbalance makes Vzz more positive, but uneven p orbitals, which aren't counted, often outweigh it.", "The gradient at Au1, Au2 and Au3 is less sure than the known error says. Those of linear gold(I) were 11 to 38% too small, and those of square-planar gold(III) up to 1.9 mm/s off, most of all where the measured one is near zero.", "The remaining notes are on the crystal's structure and ground state.", "Its volume ends 8% smaller and its cell's b ends 7% shorter than in the measured structure from which it began. The calculation leaves out thermal and zero-point expansion."]}, "run_times": {"this_property": ["r²SCAN+rVV10 single point with electric field gradients (56 atoms, 80 k-points): 1.7 min on 4 vCPUs (Intel Xeon).", "r²SCAN+rVV10 single point (56 atoms, 80 k-points): 59 s on 16 vCPUs (AMD EPYC).", "Together these used 23 vCPU-minutes."]}}